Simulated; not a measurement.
{"material": "amorphous Al₇₆Y₂₄ oxide", "family": "amorphous high-κ oxides", "design": {"base": "Al", "second": "Y", "second_percent": 24, "third": null, "third_percent": 0, "fourth": null, "fourth_percent": 0, "nitrogen": 0}, "nominal_atomic_percent": {"Al": 30.4, "O": 60.0, "Y": 9.6}, "method": "One cell of this glass, which learned potentials quenched from the melt and DFT then relaxed. One cell's values scatter about the glass's. Springs kept the hot anions from pairing. So fast a quench leaves more disorder than a real glass has, and the composition may really crystallise or unmix. VASP then calculated the cells in r²SCAN+rVV10 at one k-point, without spin. A cell counts as relaxed if no force is over 0.15 eV/Å. A learned potential proposes how the ions follow a strain or a field, and directions in which it slides are pinned. That can leave one cell's modulus a fifth too high. The moduli are Voigt's averages, an upper bound. Neighbours are counted within 1.32 times the cation's usual distance to its three nearest anions, and their means are over the cations. The mean bond length averages each kind of bond's median. The formation energy is from the elements' crystals and molecules, whose runs had their own cutoff and k-meshes, with no correction. The electrons' responses are plain r²SCAN's. The spectrum is of independent electrons on a finer mesh, with the empty bands raised by HSE06's shift. Tauc's line is fitted where α is 30,000 to 200,000 per cm, and no gap is given where it ends well below the cells' lowest transitions. The index is at 633 nm, from ε∞ in a finite field, with that spectrum's dispersion.", "check_against_measurements": {"summary": "Against measurements on dense films and bulk glasses of oxides and oxynitrides, this method's mean error, and its root-mean-square error in a change, were: density 1% low and 5% (45 cases); Young's modulus 18% low and 21% (29 cases); index 1% high and 3% (34 cases); dielectric constant κ 3% low and 37% (76 cases); Tauc gap 13% low and 23% (31 cases, and 1 with no value). Over amorphous materials of all sorts, they were 1% high and 2% for 50 bond lengths, and 1% high and 13% for 53 coordination numbers. No formation energy or thermal conductivity was compared.", "properties": {"density": {"bar": "met", "least_change_taken_as_resolved": "12%"}, "Young's modulus": {"bar": "missed, with an error in a change of 21% (23% among films), against a bar of 11% and 64% for predicting no change", "least_change_taken_as_resolved": "26%"}, "refractive index": {"bar": "missed, with an error in a change of 4.1% among films, against a bar of 3.5% and 19% for predicting no change", "least_change_taken_as_resolved": "7%"}, "dielectric constant κ": {"bar": "missed, with an error in a change of 37% (45% among films), against a bar of 15% and 90% for predicting no change", "least_change_taken_as_resolved": "57%"}, "Tauc gap": {"bar": "missed, with an error in a change of 23%, against a bar of 9% and 39% for predicting no change", "least_change_taken_as_resolved": "26%"}, "mean bond length": {"bar": "missed, with an error in a change of 2.7% among films, against a bar of 2% and 22% for predicting no change", "least_change_taken_as_resolved": "4%"}, "mean coordination number": {"bar": "missed, with an error in a change of 13% (15% among films), against a bar of 10% and 69% for predicting no change", "least_change_taken_as_resolved": "17%"}}}, "atoms_in_the_cell": {"Al": 30, "O": 60, "Y": 10}, "density_g_per_cm3": 3.827, "youngs_modulus_gpa": 120.633, "mean_coordination": 5.2, "mean_bond_length_angstrom": 1.992, "formation_energy_ev_per_atom": -3.384, "static_dielectric_constant": 11.599, "refractive_index": 1.773, "tauc_gap_ev": 5.812, "bulk_modulus_gpa": 94.243, "shear_modulus_gpa": 46.878, "electronic_dielectric_constant": 3.087, "hse06_gap_between_levels_at_gamma_ev": 5.436, "failures": [], "structure_from_the_learned_potential": {"cubic_cell_side_angstrom": 10.531, "positions_angstrom": {"Al": [[6.117, 5.574, 5.533], [7.38, 1.915, 8.58], [0.175, 8.617, 5.574], [8.012, 0.502, 2.757], [4.271, 2.375, 9.339], [1.524, 0.191, 3.383], [3.011, 8.01, 5.993], [0.868, 8.411, 8.93], [5.878, 4.236, 3.095], [7.128, 8.299, 3.997], [7.775, 7.614, 6.773], [8.74, 4.439, 6.476], [9.372, 6.7, 4.221], [3.732, 1.708, 4.217], [5.872, 2.238, 5.428], [8.631, 3.497, 3.875], [1.62, 6.059, 7.156], [6.476, 4.637, 8.177], [4.54, 7.256, 3.279], [1.818, 7.521, 2.836], [9.681, 6.116, 8.641], [3.656, 3.899, 6.925], [4.377, 6.034, 0.898], [6.265, 10.128, 0.354], [6.479, 7.385, 10.13], [1.0, 2.908, 2.167], [5.068, 10.329, 2.785], [3.684, 7.534, 8.972], [3.858, 3.254, 1.645], [10.19, 1.343, 0.578]], "O": [[0.241, 9.318, 7.505], [9.037, 5.101, 4.758], [2.278, 4.733, 6.218], [10.263, 5.039, 7.282], [2.322, 4.022, 1.871], [1.959, 1.939, 4.133], [7.507, 9.388, 7.029], [0.502, 10.213, 4.842], [9.219, 2.896, 5.75], [5.724, 7.04, 1.122], [6.626, 1.517, 6.827], [5.101, 4.463, 1.333], [5.342, 8.159, 8.931], [0.286, 3.104, 0.519], [0.676, 0.806, 9.693], [5.547, 8.701, 3.339], [6.579, 3.816, 4.871], [3.766, 2.021, 0.463], [3.236, 3.531, 8.563], [9.239, 0.162, 1.544], [5.327, 5.766, 3.894], [4.572, 2.95, 3.207], [1.49, 9.22, 2.26], [0.913, 6.624, 8.752], [3.314, 6.734, 2.118], [8.592, 7.427, 8.359], [5.176, 4.836, 6.927], [0.698, 6.717, 1.612], [5.361, 0.826, 4.435], [10.267, 8.651, 10.186], [7.557, 4.076, 2.485], [1.06, 1.159, 1.882], [8.23, 7.286, 3.037], [6.717, 5.698, 9.56], [4.642, 9.792, 0.957], [8.927, 1.112, 7.943], [7.461, 5.674, 6.819], [8.58, 2.15, 10.24], [1.042, 2.147, 7.075], [10.326, 3.416, 3.28], [3.899, 0.792, 8.65], [6.511, 0.484, 1.89], [4.115, 2.545, 5.836], [9.152, 7.736, 5.667], [3.47, 9.596, 6.507], [6.505, 7.415, 5.46], [9.578, 5.133, 10.044], [6.644, 0.381, 9.332], [1.325, 7.454, 6.157], [3.365, 0.298, 3.053], [8.055, 9.781, 4.009], [3.357, 6.163, 10.035], [7.457, 8.787, 0.123], [8.115, 1.792, 3.877], [3.316, 6.896, 7.372], [5.96, 3.062, 9.16], [3.143, 7.731, 4.285], [0.308, 7.603, 3.885], [8.047, 3.646, 8.045], [2.51, 8.885, 9.313]], "Y": [[1.262, 5.276, 0.267], [0.828, 3.344, 5.316], [1.968, 0.352, 7.631], [8.732, 9.67, 8.949], [2.664, 10.511, 0.551], [8.642, 0.665, 5.789], [5.418, 10.1, 7.525], [10.241, 2.757, 8.673], [7.755, 4.118, 0.325], [9.778, 8.45, 1.72]]}}, "structure_relaxed_by_dft": {"cubic_cell_side_angstrom": 10.487, "positions_angstrom": {"Al": [[6.048, 5.597, 5.529], [7.343, 1.918, 8.534], [0.199, 8.576, 5.556], [7.896, 0.546, 2.804], [4.244, 2.352, 9.311], [1.514, 0.172, 3.347], [3.088, 8.019, 5.837], [0.84, 8.383, 8.866], [5.857, 4.249, 3.085], [7.097, 8.27, 4.011], [7.764, 7.581, 6.775], [8.664, 4.411, 6.461], [9.35, 6.665, 4.203], [3.718, 1.686, 4.256], [6.035, 2.16, 5.24], [8.513, 3.465, 3.923], [1.778, 6.093, 7.107], [6.43, 4.642, 8.185], [4.575, 7.217, 3.028], [1.798, 7.467, 2.795], [9.692, 6.058, 8.55], [3.679, 3.834, 6.881], [4.31, 5.916, 0.821], [6.187, 10.105, 0.355], [6.404, 7.368, 10.199], [1.014, 2.842, 2.258], [5.009, 10.273, 2.796], [3.704, 7.545, 8.891], [3.852, 3.185, 1.69], [10.135, 1.37, 0.597]], "O": [[0.217, 9.29, 7.435], [9.066, 5.06, 4.75], [2.321, 4.72, 6.182], [10.22, 4.943, 7.234], [2.321, 3.968, 1.909], [1.949, 2.035, 4.051], [7.503, 9.354, 7.017], [0.508, 10.184, 4.807], [9.129, 2.861, 5.736], [5.579, 7.005, 1.234], [6.643, 1.504, 6.77], [5.07, 4.405, 1.324], [5.348, 8.172, 8.962], [0.269, 3.114, 0.596], [0.694, 0.851, 9.651], [5.552, 8.664, 3.304], [6.589, 3.885, 4.871], [3.75, 1.984, 0.476], [3.194, 3.483, 8.516], [9.162, 0.252, 1.619], [5.301, 5.775, 3.855], [4.624, 2.9, 3.232], [1.476, 9.163, 2.216], [0.946, 6.602, 8.66], [3.207, 6.596, 2.021], [8.62, 7.396, 8.343], [5.148, 4.837, 6.932], [0.59, 6.677, 1.615], [5.303, 0.716, 4.442], [10.253, 8.686, 10.165], [7.524, 4.031, 2.478], [1.058, 1.119, 1.853], [8.18, 7.24, 3.042], [6.657, 5.694, 9.607], [4.581, 9.717, 0.974], [8.903, 1.113, 7.94], [7.43, 5.68, 6.818], [8.555, 2.13, 10.2], [1.007, 2.121, 6.984], [10.171, 3.223, 3.291], [3.888, 0.77, 8.615], [6.43, 0.518, 1.882], [4.194, 2.504, 5.815], [9.127, 7.698, 5.649], [3.462, 9.617, 6.39], [6.461, 7.422, 5.482], [9.596, 5.071, 9.951], [6.613, 0.383, 9.296], [1.41, 7.461, 6.1], [3.318, 0.3, 3.071], [8.052, 9.74, 3.995], [3.359, 6.126, 9.89], [7.406, 8.752, 0.222], [7.752, 1.803, 4.018], [3.428, 6.947, 7.258], [5.916, 3.047, 9.125], [3.176, 7.717, 4.126], [0.323, 7.574, 3.882], [7.988, 3.642, 8.03], [2.492, 8.857, 9.211]], "Y": [[1.253, 5.238, 0.311], [0.771, 3.4, 5.305], [1.974, 0.354, 7.573], [8.663, 9.638, 8.948], [2.61, 10.454, 0.508], [8.703, 0.624, 5.83], [5.411, 10.129, 7.399], [10.231, 2.766, 8.645], [7.798, 4.087, 0.336], [9.699, 8.469, 1.741]]}}, "run_times": ["melt and quench on the learned potential PET-MAD-S 1.6 (with VASP's single points, to correct its pressure), 4 runs (100 atoms): 3,113 to 6,438 s each on 4 vCPUs (AMD EPYC, Intel Xeon).", "r²SCAN+rVV10 relaxation in VASP, 6 runs (100 atoms): 232 to 473 s each on 16 vCPUs (AMD EPYC, Intel Xeon).", "r²SCAN response to a field in VASP, 4 runs (100 atoms): 697 to 1,912 s each on 16 vCPUs (AMD EPYC, Intel Xeon).", "r²SCAN+rVV10 force constants in VASP, 4 runs (100 atoms): 442 to 600 s each on 16 vCPUs (AMD EPYC, Intel Xeon).", "r²SCAN+rVV10 elastic constants in VASP, 6 runs (100 atoms): 632 to 1,257 s each on 16 vCPUs (AMD EPYC, Intel Xeon).", "HSE06 levels in VASP, 4 runs (100 atoms): 106 to 392 s each on 16 vCPUs (AMD EPYC, Intel Xeon).", "r²SCAN optical spectrum in VASP, 4 runs (100 atoms): 426 to 762 s each on 16 vCPUs (AMD EPYC).", "melt and quench on the learned potential PET-MAD-S 1.6, 2 runs (100 atoms): 3,110 to 4,288 s each on 4 vCPUs (AMD EPYC, Intel Xeon)."]}